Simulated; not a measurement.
{"formula": "Zn3MnSe4", "space_group": "I-42m", "property": "piezoelectric response", "method": {"name": "r²SCAN, from the Berry phases and stresses of strained cells, the Born charges and the vibrations at Γ, at 0 K, with those charges from Berry phases, and with the electronic permittivity in PBEsol+U (U = 3.9 eV on Mn), in its magnetic order and averaged over that order's domains", "program": "dft", "known_error": "In our tests of r²SCAN on three crystals like wurtzite, d₃₃ was 2 to 20% from the measured one, and a soft crystal's coefficients, or those whose electrons' and atoms' parts largely cancel, can be much further off; none of those tests was on a magnet."}, "notes": ["The coefficients are the independent ones of one structural domain, in Voigt's notation, with x along a and y in the plane of a and b. e is for a held strain, and d for a free crystal. Both change sign in the inverted crystal.", "The remaining notes are on the crystal's structure and ground state.", "r²SCAN can choose the wrong magnetic order, or give one to a crystal that really has none."], "caution": "Some of these results are doubtful; see the notes after them.", "structure": {"cell": {"a": 5.72, "c": 11.429}, "sites": [["Zn", "2a", 0, 0, 0], ["Zn", "4d", 0, 0.5, 0.25], ["Mn", "2b", 0, 0, 0.5], ["Se", "8i", 0.2444, 0.2444, 0.1273]], "relaxed_in": "r²SCAN", "starting_structure": "a guess, made by putting other elements into another crystal's structure, and relaxing or resizing it with learned potentials"}, "values": {"largest_longitudinal_e_C_per_m2": 0.03, "largest_longitudinal_d_pC_per_N": 0.5, "largest_shear_d_pC_per_N": 0.9, "size_of_hydrostatic_d_pC_per_N": 0.0, "largest_longitudinal_g_mV_m_per_N": 5.5, "largest_thickness_coupling_k2_percent": 0.0, "largest_shear_thickness_coupling_k2_percent": 0.0, "largest_clamped_film_e31f_C_per_m2": 0.03, "largest_harvesting_figure_GPa": 0.01, "e_C_per_m2": {"e14": 0.03, "e36": 0.02}, "d_pC_per_N": {"d14": 0.9, "d36": 0.7}, "elastic_constants_GPa": {"C11": 82.5, "C12": 51.5, "C13": 51.6, "C33": 82.7, "C44": 34.2, "C66": 34.2}}, "ground_state": {"method": "r²SCAN", "program": "dft", "energy_above_hull_meV_per_atom": 12, "magnetic_order": "antiferromagnetic"}, "notes_on_the_results": {"notes": ["Those differ slightly, which adds to the error of any difference between the runs, and can by itself fail a check.", "Perturbation theory here doesn't take r²SCAN with spin, so the electronic permittivity, on which k² and g rest in part, is PBEsol+U's. HSE06 gave no electronic permittivity. The response to a field didn't converge with the k-points of our usual mesh, and no finer one was run. So PBEsol stood in for HSE06, with a U of 3.9 eV on Mn. In our tests PBEsol+U's value was 8 to 34% above HSE06's in seven magnets, and 81% in one with a narrow gap, so it doesn't compare well with another crystal's in HSE06.", "The longitudinal e is largest in size along (x, y, z) = (0.58, 0.58, 0.58), at +0.03 C/m². Of that, −0.80 comes from the electrons with the atoms held, and +0.83 from the atoms' shifts.", "A plate's most nearly longitudinal thickness vibration has a coupling k² of under 0.1%, however the plate is cut. A shear thickness vibration's k² is under 0.1% in any cut.", "In a film that its substrate holds in the plane, the transverse coefficient e₃₁,f, which is the charge on its faces for a stretch in the plane, is up to 0.03 C/m² in size, with the film's normal along a. The harvesting figure e₃₁,f²/ε is under 0.1 GPa.", "In size, the largest longitudinal d is 0.5 pC/N, along (x, y, z) = (0.58, 0.58, 0.58). The largest voltage coefficient g of a plate with electrodes on its faces, which is d over the free crystal's permittivity, both along its normal, is 5.5 mV m/N, along (x, y, z) = (0.58, 0.58, 0.58). The largest shear coefficient of any cut is 0.9 pC/N in size, with the field along a, and the shear in the plane normal to the field. The crystal isn't polar, so an equal pressure on all sides gives no polarisation.", "No total e here reaches 0.1 C/m², and two programs' values can differ by 0.02 C/m², so e and the figures that follow from it are rough.", "For comparison, the crystal was relaxed again and calculated wholly in PBEsol, with a U of 3.9 eV on Mn. Its volume there is 0.9% smaller. Its gap on the k-mesh is then 1.39 eV. That gives a largest longitudinal e of 0.04 C/m² and d of 0.6 pC/N. That relaxation, and any run in PBEsol with phonons or Berry phases, count in this record's times, but not in its values.", "The remaining notes are on the crystal's structure and ground state.", "Without a U, the gap in r²SCAN of a compound with moments on an open d shell can be several times too narrow."]}, "run_times": {"this_property": ["r²SCAN finite-difference Γ-point phonons with their ground state (16 atoms, 60 k-points, spin-polarised): 13 min on 16 vCPUs (Intel Xeon).", "r²SCAN single point with Berry-phase polarisation, 34 runs (16 atoms, spin-polarised): from 25 s (6×6×6 k-mesh) to 3.2 min (5×5×5 k-mesh) on 16 vCPUs, summing to 57 min.", "HSE06 single point (16 atoms, 15 k-points, spin-polarised): 58 s on 16 vCPUs (Intel Xeon).", "HSE06 DFPT permittivity and Born charges with their ground state (16 atoms, 15 k-points, spin-polarised): 32 min on 32 vCPUs (Intel Xeon).", "PBEsol+U single point (16 atoms, 30 k-points, spin-polarised): 20 s on 4 vCPUs (AMD EPYC).", "PBEsol+U single point, 2 runs (16 atoms, 120 k-points, spin-polarised): 19 to 37 s each on 16 vCPUs.", "PBEsol+U single point with band energies, 4 runs (16 atoms, 120 k-points, spin-polarised): from 20 s (bands at 11 k-points) to 39 s (bands at 67 k-points) on 16 vCPUs, summing to 2.0 min.", "PBEsol+U DFPT permittivity and Born charges with their ground state (16 atoms, 15 k-points, spin-polarised): 3.4 min on 16 vCPUs (Intel Xeon).", "PBEsol+U DFPT permittivity and Born charges with their ground state (16 atoms, 64 k-points, 256-point k-mesh for the density and further k-points of its own for the field's response, spin-polarised): 2.5 min on 32 vCPUs (Intel Xeon).", "PBEsol+U relaxation (16 atoms, 30 k-points, spin-polarised, 5 steps): 13 s on 16 vCPUs (AMD EPYC).", "PBEsol+U DFPT Γ-point phonons, permittivity and Born charges with their ground state (16 atoms, 64 k-points, further k-points of its own for the field's response, spin-polarised): 6.8 min on 16 vCPUs (Intel Xeon).", "PBEsol+U single point with Berry-phase polarisation, 9 runs (16 atoms, 6×6×6 k-mesh, spin-polarised): 19 to 95 s each on 16 vCPUs, summing to 7.6 min.", "Together these used 43 vCPU-hours."]}}